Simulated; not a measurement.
{"fragment": "RuCl2(CO)3", "formula": "RuC3O3Cl2", "covered_by": "Zn*, 16 in the cell, or 15.7 a nm²", "face": "Ru(0001)", "about": "Part of a network of reactions for the thermal atomic layer deposition of Ru on itself. The slab was cut from the crystal at rev-vdW-DF2's lattice (a = 2.711, c = 4.276 Å), and is 6.4 Å thick, with its lowest 50% of atoms held. In rev-vdW-DF2's tests of this slab with Cl, CO and an adatom, a finer k-mesh than the energies' moved an energy of adsorption by up to 0.01 eV (0.5%), a wider cell (where the site was the same) by 0.01 eV (0.6%), and more held layers by 0.07 eV (3.3%), where the percentages are of those energies' mean size.", "method": "Plane-wave PAW DFT in our DFT code. rev-vdW-DF2 made the structures and vibrations, from starts that learned potentials proposed, and r²SCAN+rVV10, optB88-vdW and RPBE are single points on those structures. optB88-vdW is close kin to rev-vdW-DF2, so their agreement shows little. RPBE has no dispersion, so it binds large fragments too weakly, to the slab and to each other. A star marks what is adsorbed. Energies are electronic, with no zero-point energy unless they say so. PET-MAD ran with D3 dispersion. The slab is Ru64, with its lowest 32 atoms held, in a cell of 1.02 nm² by 27.5 Å, with a dipole correction. Its k-mesh is 2×2 shifted for structures and 3×3 shifted for energies, which are extrapolated from a Gaussian smearing of 0.2 eV. Each energy had a search for lower electronic states. rev-vdW-DF2's also tested for a magnet, and the other methods have spin only where it found one. In a bond or a structure the slab's atoms are marked (s) and the layer's (l), and z is from the slab's highest atom under the layer alone. Atoms count as bonded within 1.22 times the sum of their covalent radii plus 0.1 Å, and hollows of different stacking aren't told apart. Wavenumbers are with the slab held still, so by the reduced mass the stretch of a bond to one of its atoms is too low, by up to about half where that atom is much the lighter. The layer is held still too, so the stretch of a heavy atom's bond to one of its light atoms can be several times too low. The layer serves as the surface. Its atoms stay near their places in the lowest arrangement found in which all touch the slab, and none of the slab's moves by over about 1.8 Å. Each energy is taken against that layer alone. Whatever the equation names is added to the whole layer. Whether such a layer would form, or last at a process's temperature, isn't tested here.", "the_layer_alone_in_rev-vdW-DF2": {"copies_by_their_bonds": {"Zn to 3 Ru": 16}, "contacts_of_bonding_length_between_copies": {"Zn–Zn": 48}}, "known_errors": ["Against 9 binding energies of H, O and small molecules on Ru, Rh and Ir, derived from measurements, the mean absolute error was 0.33 eV (29% of the mean size) in rev-vdW-DF2, 0.49 (43%) in r²SCAN+rVV10, 0.33 (29%) in optB88-vdW and 0.29 (25%) in RPBE. In rev-vdW-DF2, all of them were too strong. RPBE's error is mostly that of NH₃ and two alkanes, which it binds too weakly or not at all. In rev-vdW-DF2, 7 differences between them of over 0.2 eV (0.61 on average) were 25% off, and 100% had the right sign. So rev-vdW-DF2 missed our pass mark (0.2 eV and 25%, with differences under 50% off and 85% right in sign). Trends between faces are barely tested. No measured case had a halogen, a precursor or a large ligand, or was on Mo or a compound.", "In all 26 whole reactions that were checked against tabulated enthalpies (of metal halides, carbonyls and RuO₄), all four methods put the way from the gaseous precursor to the film too far uphill, by a mean 1.6 to 1.9 eV a molecule (47% to 57% of the mean size). Their spread doesn't show this error, and how it's shared among the steps is unknown.", "That check is of clean faces. Among spectators only two values were checked, water's binding among O on Ru and CO's barrier to burning among O on Rh (with 0.44 of a layer, against the measured 0.5), and the mean absolute error was 0.18 eV (20% of the mean size) in rev-vdW-DF2, 0.33 (37%) in r²SCAN+rVV10, 0.18 (21%) in optB88-vdW and 0.27 (30%) in RPBE. These are too few for a pass.", "A lower arrangement may exist. A fragment that is no step's reactant has seldom had such a start.", "Of 161 random states and tops on covered faces, a search twice as long from another seed found one lower by over 0.1 eV for 29 (18%), by 1.12 eV at most, and only a higher one for 25. It found one for 1 of the 2 that had none.", "In 14 random cases with no spin in the narrower cells, VASP's r²SCAN+rVV10 gave the saddles' heights over their two ends within 0.008 eV of this program's on average (1.0% of their mean size), and 0.04 eV at worst."], "search": "The learned potential PET-MAD relaxed 112 starts, and then 96 changes to the lowest. The starts brought the free molecule down onto the layer, and as that could bond its centre to the surface, 72 more were docked. Another learned potential relaxed the lowest again, with more starts. DFT relaxed 5 of the proposed structures.", "reaction": "RuCl2(CO)3(g) → RuCl2(CO)3*", "its_energy_eV": {"covered": {"rev-vdW-DF2": -2.19, "r²SCAN+rVV10": -2.67, "optB88-vdW": -2.31, "RPBE": -0.73, "range": "1.94 eV, 98% of their mean size (0.48 eV without RPBE)", "signs": "agree"}, "clean": {"rev-vdW-DF2": -4.84, "r²SCAN+rVV10": -5.38, "optB88-vdW": -4.75, "RPBE": -2.7}}, "rise_from_the_clean_face_eV": {"rev-vdW-DF2": 2.65, "r²SCAN+rVV10": 2.71, "optB88-vdW": 2.44, "RPBE": 1.96, "range": "0.75 eV, 31% of their mean size (0.27 eV without RPBE)", "signs": "agree"}, "in_rev-vdW-DF2": {"bonded": "Ru to 1 Zn; Cl to 1 Zn (×2)", "bonded_on_the_clean_face": "Ru to 3 Ru; C to 1 Ru (×2); Cl to 2 Ru (×2)", "bonds_to_the_slab_Å": {"Ru1–Zn(l)": [2.76], "Cl8–Zn(l)": [2.39], "Cl9–Zn(l)": [2.39]}, "own_bonds_Å": {"Ru1–C2": 1.87, "C2–O3": 1.16, "Ru1–C4": 1.87, "C4–O5": 1.16, "Ru1–C6": 1.95, "C6–O7": 1.15, "Ru1–Cl8": 2.49, "Ru1–Cl9": 2.49}, "bader_charge_e": -0.76, "bader_charges_e": {"Ru1": 0.78, "C2": 0.94, "O3": -1.11, "C4": 0.94, "O5": -1.11, "C6": 1.01, "O7": -1.09, "Cl8": -0.55, "Cl9": -0.55}, "work_function_eV": {"the_layer_alone": 4.74, "with_it": 4.88}, "wavenumbers_cm-1": "16 28 29 52 54 79 89 90 92 116 125 182 184 232 255 383 384 388 427 457 497 499 549 598 1966 1991 2053", "structure_Å": "Ru1 0.00 0.00 5.00; C2 -0.46 -1.80 5.21; O3 -0.74 -2.90 5.46; C4 -1.80 0.48 5.20; O5 -2.89 0.77 5.46; C6 0.44 0.26 6.88; O7 0.59 0.34 8.01; Cl8 2.38 -0.58 4.56; Cl9 0.66 2.36 4.55; Zn(l) -0.51 -0.29 2.30; Zn(l) 2.30 -0.26 2.18; Zn(l) 0.92 2.13 2.18"}, "doubts": ["Some of these results are doubtful; see the notes after them."], "notes_on_the_results": {"doubts": ["On PET-MAD 15 of 112 starts of RuCl2(CO)3* broke up, so it may split as it lands. Its state is only the lowest that stayed whole.", "In rev-vdW-DF2 1 of 5 starts of RuCl2(CO)3* on the clean face didn't stay as they were. The lowest of those became RuCl(CO)3* + Cl*, 0.22 eV below the given state, which may be short-lived.", "On PET-MAD 61 of 112 starts of RuCl2(CO)3* on the clean face broke up, so it may split as it lands. Its state is only the lowest that stayed whole."]}, "run_times": ["a search for a fragment's layers with the learned potential PET-MAD (82 atoms): 614 s on 16 vCPUs (AMD EPYC).", "anneals by molecular dynamics, and relaxations with a learned potential, and not DFT (80 atoms): 106 s on one shared H100.", "relaxations with a learned potential, and not DFT, 2 runs (80 to 89 atoms): 1 to 33 s each on one shared H100.", "rev-vdW-DF2 relaxation of a slab in our DFT code, 7 runs (80 to 89 atoms): 33 to 507 s each on 16 vCPUs (AMD EPYC, Intel Xeon).", "rev-vdW-DF2 single point on a slab in our DFT code, with a search for lower electronic states, 5 runs (80 to 89 atoms): 42 to 554 s each on 16 vCPUs (AMD EPYC, Intel Xeon).", "a search for a fragment's poses with the learned potential PET-MAD (89 atoms): 1,097 s on 16 vCPUs (AMD EPYC).", "r²SCAN+rVV10 single point on a slab in our DFT code, with a search for lower electronic states, 2 runs (80 to 89 atoms): 159 to 283 s each on 16 vCPUs (AMD EPYC, Intel Xeon).", "optB88-vdW single point on a slab in our DFT code, with a search for lower electronic states, 2 runs (80 to 89 atoms): 80 to 100 s each on 16 vCPUs (Intel Xeon).", "RPBE single point on a slab in our DFT code, with a search for lower electronic states, 2 runs (80 to 89 atoms): 57 to 140 s each on 16 vCPUs (Intel Xeon).", "rev-vdW-DF2 force constants of an adsorbate by finite differences in our DFT code, 2 runs (89 atoms): 632 to 634 s each on 16 vCPUs (AMD EPYC, Intel Xeon)."]}